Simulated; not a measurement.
{"formula": "BiCmI6", "space_group": "C2", "property": "one free layer's structure and bands, and the energy to peel it off the crystal", "method": {"name": "r²SCAN+rVV10, with HSE06 for the gap that is marked so", "program": "dft", "known_error": "Layers with moments or a Hubbard U are all but untested against measurement, and in our tests of r²SCAN+rVV10 on others its exfoliation energies lay within the wide scatter of measurements for three crystals and 35% under the one measurement for a fourth, the gaps of 11 monolayers were on average a fifth narrower than tunnelling spectra give on a substrate (which itself narrows them), and the ionisation energies of three dichalcogenides were within 0.15 eV of the usual values on a substrate, so that with the narrow gaps their affinities came out 0.4 to 0.6 eV too large, while wide-gap BN's ionisation energy was 1.5 eV too small. Those tests were all without HSE06."}, "notes": ["The layer's other figures leave out spin–orbit coupling.", "The free layer keeps the order of spins that it has within the crystal, and no other was tried.", "The shortest contact between the crystal's layers is I–I.", "The layer was relaxed with about 14 Å of vacuum between its images, keeping its symmetry, and wasn't tested for distortions or unstable vibrations. Its cell is converged to about 0.3% by its stress, with any steps made between relaxations in fixed cells.", "The space group and the ground state are the bulk crystal's, as are the sizes of the errors in the later notes, though their warnings about the method hold for the layer too.", "The remaining notes are on the crystal's structure and ground state.", "Nearly all the compounds of Cm from which the hull is built are copies of like elements' compounds, so a missing competing phase is likelier than usual.", "Without spin–orbit coupling, the gap in r²SCAN+rVV10 of a compound of Pb, Bi or Po can be far wider than the real one, as it is in PbTe and Bi₂Te₃.", "With spin–orbit coupling a gap in r²SCAN+rVV10 is usually too narrow, so it needn't be nearer the real one than the gap without.", "r²SCAN+rVV10 can choose the wrong magnetic order, or give one to a crystal that really has none."], "caution": "Some of these results are doubtful; see the notes after them.", "structure": {"free_layer": {"layer_group_in_its_standard_setting": "p312", "cell": {"a": 7.62, "b": 7.62, "gamma": 120.0}, "columns": ["element", "x", "y", "height_Å", "moment_within_its_sphere_μB"], "atoms": [["Bi", 0.0, 0.0, 0.0, 0.0], ["Cm", 0.6667, 0.3333, 0.0, 6.83], ["I", 0.3335, 0.3268, -1.788, -0.01], ["I", 0.6732, 0.0067, -1.788, -0.01], ["I", 0.9933, 0.6665, -1.788, -0.01], ["I", 0.3335, 0.0067, 1.788, -0.01], ["I", 0.6732, 0.6665, 1.788, -0.01], ["I", 0.9933, 0.3268, 1.788, -0.01]], "relaxed_in": "r²SCAN+rVV10"}, "bulk_crystal": {"cell": {"a": 7.597, "b": 13.149, "c": 7.433, "beta": 109.73}, "sites": [["Bi", "2a", 0, 0, 0], ["Cm", "2a", 0, 0.3333, 0], ["I", "4c", 0.246, 0.1669, 0.2577], ["I", "4c", 0.2482, 0.3348, 0.7461], ["I", "4c", 0.2482, 0.9984, 0.7463]], "relaxed_in": "r²SCAN+rVV10", "starting_structure": "a guess, made by putting other elements into another crystal's structure, with its cell estimated from like compounds, by learned potentials and a fit to DFT's volumes"}}, "values": {"exfoliation_energy_meV_per_Å2": 11.1, "exfoliation_energy_meV_per_atom": 69, "exfoliation_energy_from_a_better_stacking_meV_per_Å2": 11.4, "layer_band_gap_eV": 2.88, "layer_gap_is_direct": false, "layer_least_direct_gap_within_one_spin_eV": 3.0, "layer_valence_top_at": "Γ", "layer_conduction_bottom_at": "M", "layer_band_gap_hse06_eV": 3.82, "layer_band_gap_with_spin_orbit_eV": 2.1, "layer_ionisation_energy_eV": 6.78, "layer_electron_affinity_eV": 3.9, "layer_magnetic_order": "ferromagnetic", "layer_net_moment_μB_per_formula_unit": 7.0, "layer_thickness_between_outermost_nuclei_Å": 3.58, "layer_strain_when_freed_percent": {"least": 0.3, "greatest": 0.4}, "layer_spacing_in_the_crystal_Å": 7.0, "shortest_contact_between_layers_Å": 4.24}, "ground_state": {"method": "r²SCAN+rVV10", "program": "dft", "energy_above_hull_meV_per_atom": 9, "magnetic_order": "ferromagnetic", "kind_of_order_is_decided_in_this_method": false}, "notes_on_the_results": {"notes": ["By an estimate from runs of rigid layers, the crystal would gain 0.3 meV/Å² by sliding its layers to another stacking.", "The edges of the layer's gap belong to opposite spins.", "Where the edges lie is less sure than the gap, since other valleys may come close.", "In HSE06, by the DFT code, at the same positions and without spin–orbit coupling, the layer's gap is 3.82 eV. The crystal's gap in HSE06 is 3.41 eV.", "In the DFT code's r²SCAN+rVV10, the layer's gap is 2.10 eV with spin–orbit coupling and 2.88 eV without. The run with the coupling was started with the spins along the layer's normal.", "The layer keeps about the crystal's gap, which suggests that its f electrons fill the same orbitals. If they don't, the exfoliation energy may be far off.", "The remaining notes are on the crystal's structure and ground state.", "The magnetic order is undecided, since the lowest states are too close to rank with confidence. The spins lie 7.4 Å or more apart and hardly couple, so they would be paramagnetic at all but the lowest temperatures.", "The gap depends on the order: in r²SCAN+rVV10 and on the same k-points, another state, with opposed spins and no net moment, has a gap that is 0.11 eV wider."]}, "run_times": {"this_property": ["r²SCAN+rVV10 single point, 5 runs (8 atoms, spin-polarised): from 1.8 min (36 k-points) to 2.9 min (9 k-points, cell with vacuum) on 4 vCPUs (Intel Xeon), summing to 11 min.", "r²SCAN+rVV10 single point, 3 runs (8 atoms, 36 k-points, spin-polarised): 24 to 43 s each on 16 vCPUs, summing to 1.7 min.", "r²SCAN+rVV10 relaxation in a fixed cell, 4 runs (8 atoms, 9 k-points, spin-polarised, cell with vacuum): from 72 s to 1.9 min (both of those: 4 steps) on 16 vCPUs (Intel Xeon), summing to 5.6 min.", "r²SCAN+rVV10 single point with band energies, 5 runs (8 atoms, spin-polarised, cell with vacuum): from 41 s (12 k-points, bands at 13 k-points) to 1.8 min (9 k-points, bands at 44 k-points) on 16 vCPUs, summing to 5.8 min.", "HSE06 single point with band energies (8 atoms, 12 k-points, bands at 3 k-points, spin-polarised, cell with vacuum): 9.1 min on 32 vCPUs (Intel Xeon).", "HSE06 single point with band energies (8 atoms, 3×3×3 k-mesh, bands at 8 k-points, spin-polarised): 6.5 min on 16 vCPUs (Intel Xeon).", "r²SCAN+rVV10+SOC single point with band energies, 2 runs (8 atoms, 12 k-points, cell with vacuum): 5.1 min (bands at 13 k-points) and 7.6 min (with a search for the band edges over many further k-points) on 16 vCPUs (Intel Xeon).", "Together these used 14 vCPU-hours."]}}